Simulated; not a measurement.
{"formula": "WO3", "space_group": "Pbcn", "property": "surface energy and band edges", "of": {"face": "(1 0 1)", "termination": "0.5 W (out of WO), with W0.5O (out of WO) at 0.30 Å, 2 O at 1.27 Å, 2 O at 1.64 Å, WO at 2.62 Å, WO at 2.93 Å and 2 O at 3.91 Å beneath it as cut"}, "method": {"name": "r²SCAN on a slab, with HSE06 for the band edges that are marked so", "program": "dft", "known_error": "In our tests on ten faces, ionisation energies were on average 0.4 eV off in HSE06 and 0.8 in r²SCAN, and up to 1.1 and 1.7 too low (MgO), and seven faces' affinities 0.3 and 0.4 eV off on average, and up to 0.9 and 1.2; the surface energy is untested."}, "notes": ["The band edges are the crystal's own, and leave out the face's states in the gap.", "The cut isn't flat, but goes round some atoms.", "The cut breaks 14.6 W–O (1.76 to 2.16 Å) bonds per nm², for the two new faces together.", "The slab is bare and stoichiometric. A learned potential (PET-OMat) chose its cut and starting positions, from which r²SCAN relaxed it, with its middle held. A reconstruction may have been missed.", "The values leave out spin–orbit coupling.", "The remaining notes are on the crystal's structure and ground state.", "A measured crystal that otherwise matches it is reported with a distortion to a lower symmetry, which the calculated one lacks.", "The gap in r²SCAN is typically 20 to 30% too narrow, by our tests."], "caution": "Some of these results are doubtful; see the notes after them.", "values": {"surface_energy_J_per_m2": 0.67, "ionisation_energy_eV": 8.54, "electron_affinity_eV": 6.52, "ionisation_energy_hse06_eV": 9.33, "electron_affinity_hse06_eV": 6.42, "gap_at_face_eV": 1.87, "filled_surface_states_above_valence_top_eV": 0.15, "tensile_surface_stress_averaged_over_directions_N_per_m": 2.3, "outer_atoms_move_out_from_slab_middle_A": {"W": -0.96}}, "measured": ["Measured on WO3 (P21/c): electron affinity 6.4 eV."], "structure": {"cell": {"a": 7.338, "b": 7.769, "c": 7.58}, "sites": [["W", "8d", 0.2482, 0.2181, 0.0279], ["O", "8d", 0.0004, 0.2206, 0.9655], ["O", "8d", 0.2144, 0.2424, 0.2594], ["O", "8d", 0.2181, 0.4948, 0.0122]], "relaxed_in": "r²SCAN", "starting_structure": "a calculated one from the Materials Project", "slab": {"atoms": 96, "thickness_A": 15.8, "surface_cell": {"a": 7.77, "b": 10.55, "gamma": 90.0}}}, "ground_state": {"method": "r²SCAN", "program": "dft", "energy_above_hull_meV_per_atom": 0, "magnetic_order": "none"}, "notes_on_the_results": {"notes": ["Relaxing forms new W–O bonds of 1.85 Å in place of severed ones.", "It moves W atoms by up to 2.4 Å, so the values are of a face that has rearranged, and may no longer end as it was cut.", "The surface energy isn't converged with thickness: a thinner slab gives 0.78 J/m².", "Relaxed in a learned potential, the crystal itself gains a little by distorting, which may have lowered this surface energy by up to 0.03 J/m²."]}, "run_times": {"this_property": ["The learned potential PET-OMat, first guess at the structure, which DFT may not use (32 atoms): 10 s on 4 vCPUs (Intel Xeon).", "The learned potential PET-OMat, screening and relaxations of candidate slabs, 3 runs (at most 128 atoms): from 2.8 min (1 face) to 15 min (12 faces) on 16 vCPUs, summing to 22 min.", "r²SCAN relaxation in a fixed cell, 8 runs (cell with vacuum): from 35 s (64 atoms, 6 k-points, 9 steps) to 1.8 min (96 atoms, 9 k-points, 13 steps) on 16 vCPUs, summing to 8.7 min.", "r²SCAN single point, 12 runs (cell with vacuum): from 16 s (64 atoms, 4 k-points) to 42 s (96 atoms, 6 k-points) on 16 vCPUs, summing to 4.8 min.", "r²SCAN single point, 3 runs (32 atoms): from 13 s (36 k-points) to 17 s (30 k-points) on 4 vCPUs (AMD EPYC), summing to 44 s.", "r²SCAN single point with band energies, 4 runs (96 atoms, cell with vacuum): from 67 s (6 k-points, bands at 14 k-points) to 1.8 min (6 k-points, bands at 17 k-points) on 16 vCPUs (AMD EPYC), summing to 5.8 min.", "r²SCAN single point with band energies (32 atoms, 3×3×3 k-mesh, bands at 1 k-point): 16 s on 4 vCPUs (AMD EPYC).", "HSE06 single point (32 atoms, 3×3×3 k-mesh): 24 s on 16 vCPUs (AMD EPYC).", "HSE06 single point, 4 runs (64 atoms, 4 k-points, cell with vacuum): 13 to 75 min each on 16 vCPUs (AMD EPYC), summing to 2.9 h.", "Together these used 58 vCPU-hours.", "These runs were for 4 cuts of its faces together."]}}